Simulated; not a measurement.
{"formula": "CuAlTe2", "space_group": "I-42d", "property": "electric field gradients and quadrupole couplings", "method": {"name": "r²SCAN+rVV10", "program": "dft", "known_error": "In our tests on 74 crystals, 83 quadrupole couplings of various elements lay typically 10% from the measured ones, and within 25% four times in five, though small ones can be far off."}, "notes": ["The gradients are for atoms at rest. Vzz is the tensor's principal value of largest size. A coupling is the size of eQVzz/h, for the isotope's tabulated quadrupole moment Q (Stone, IAEA, INDC(NDS)-0833, 2021).", "Spin–orbit coupling is left out, which can move the gradients at and beside Te. In our tests it moved some heavy elements' by next to nothing, and Bi's in Bi₂Se₃ by over half.", "The remaining notes are on the crystal's structure and ground state.", "r²SCAN+rVV10 puts Cu's and Ag's filled d levels too high, so such a compound's gap is typically 0.6 to 1.1 eV too narrow, and can close.", "With spin–orbit coupling a gap in r²SCAN+rVV10 is usually too narrow, so it needn't be nearer the real one than the gap without."], "structure": {"cell": {"a": 6.015, "c": 11.953}, "sites": [["Cu", "4a", 0, 0, 0], ["Al", "4b", 0, 0, 0.5], ["Te", "8d", 0.2408, 0.25, 0.125]], "relaxed_in": "r²SCAN+rVV10", "starting_structure": "a calculated one from the Materials Project"}, "values": {"sites": {"Cu": {"Vzz_1e21_V_per_m2": 0.38, "asymmetry": 0.0, "Vzz_axis": "along c", "isotope": "63Cu", "quadrupole_coupling_size_MHz": 2.0, "highest_NQR_line_MHz": 0.998}, "Al": {"Vzz_1e21_V_per_m2": -0.022, "asymmetry": 0.0, "isotope": "27Al", "quadrupole_coupling_size_MHz": 0.079, "highest_NQR_line_MHz": 0.024}, "Te": {"Vzz_1e21_V_per_m2": -18.8, "asymmetry": 0.77}}}, "ground_state": {"method": "r²SCAN+rVV10", "program": "dft", "energy_above_hull_meV_per_atom": 0, "magnetic_order": "none"}, "notes_on_the_results": {"notes": ["By Löwdin's projections, Cu's d orbitals hold 9.86 electrons, and dxy + dx²−y² − (dxz + dyz)/2 − dz² is 0.00, with z along the axis of Vzz. These counts move charge from anions to cations, so they compare only between sites with like neighbours, and to about 0.03 electron. A positive imbalance makes Vzz more positive, but uneven p orbitals, which aren't counted, often outweigh it."]}, "run_times": {"this_property": ["r²SCAN+rVV10 single point with electric field gradients (8 atoms, 200 k-points): 18 s on 4 vCPUs (AMD EPYC).", "r²SCAN+rVV10 single point (8 atoms, 200 k-points): 16 s on 4 vCPUs (AMD EPYC).", "Together these used 2.3 vCPU-minutes."]}}